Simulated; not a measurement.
{"formula": "TeO2", "space_group": "P4_12_12", "property": "the band gap in LAK, TASK, mTASK or HLE17, semilocal stand-ins for a hybrid", "method": {"name": "a meta-GGA made for gaps, starting from the crystal as relaxed in r²SCAN", "program": "VASP 6.6.1", "settings": {"functional": "HLE17"}, "run_in": "HLE17", "in_general": "Each meta-GGA is self-consistent on the ground state's structure and magnetic order, without spin–orbit coupling. In our tests against measured gaps, mean errors for s–p semiconductors and wide-gap insulators were: TASK +0.1 and −0.5 eV, mTASK +0.4 and +0.5, LAK −0.2 and −2.4, HLE17 −0.3 and −1.7, and r²SCAN −0.6 and −2.5. All were low for oxides with empty d shells, and TASK averaged −0.7 in oxides and fluorides. VASP gives the levels, and our own scripts find the band edges. Any check in GPAW calls Libxc through a wrapper of our own for LAK and HLE17, and makes some of its PAW files afresh.", "caveats": ["HLE17's authors scaled its exchange and correlation empirically, partly to match semiconductors' measured band gaps, and this crystal may have been among those used."]}, "structure": {"cell": {"a": 4.845, "c": 7.7}, "sites": [["Te", "4a", 0.0299, 0.0299, 0], ["O", "8b", 0.1392, 0.2618, 0.1841]], "relaxed_in": "r²SCAN", "starting_structure": "a measured one from the Crystallography Open Database"}, "values": {"band_gap_in_HLE17_in_eV": 3.48, "excess_of_the_least_direct_gap_over_the_band_gap_in_HLE17_in_eV": 0.07}, "notes_on_the_results": {"notes": ["Band gap in HLE17, by VASP, on the structure that r²SCAN gave: 3.48 eV, indirect, from a point near k = (0.33, 0, 0) to a point near k = (0.25, 0.25, 0). The least direct gap is 3.54 eV, at a point near k = (0.24, 0.24, 0). Here k is in the reciprocal axes of the conventional cell.", "Band gap in r²SCAN itself, by our DFT code in the ground state: 3.43 eV, indirect, from a point near k = (0.33, 0, 0) to a point near k = (0.24, 0.24, 0)."]}, "run_times": {"this_calculation": ["VASP, HLE17 ground state and band-edge search (12 atoms, 75 k-points): 2.3 min on 16 vCPUs (AMD EPYC)."]}}